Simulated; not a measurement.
{"film": "amorphous In–Zn oxide (In:Zn = 1:5)", "defect": "one added O", "series": "Added O atoms in amorphous In–Zn oxide (In:Zn = 1:5), from site to site", "method": "Plane-wave PAW DFT in our DFT code, at the one k-point (¼, ¼, ¼) and at the film's own fixed lattice. r²SCAN found the structures, with the middle of a smooth cutoff at 330 eV in the searches and then at 540 eV. HSE06, DD-PBE0 and HISS are single points at those structures, at 510 eV. DD-PBE0 has 1/ε∞ = 0.253 of exact exchange, by the film's calculated ε∞, and HISS is a double range-separated hybrid. An even number of electrons was relaxed without spin, and then tested for a lower magnetic state in r²SCAN, but in the hybrids only at a peroxide's saddles with a narrow gap. \"HSE06, relaxed\" is no single point, but has each structure converged again in HSE06. At each charge DFT relaxed starting structures about the site. Where a first round of those gave a form of the wanted sort, with an even number of electrons, a learned potential proposed more. The lowest form of that sort was taken, which needn't be the lowest in the cell. Where hops were searched, it then settled, step by step, into any lower minimum that it reaches with its charge kept, either over less than 0.2 eV or, if that minimum is no hop away, by a way no higher than its lowest hop. The film wasn't annealed about it. At −2 the added O is an oxide ion like the rest, and is taken to be the one that is left over when all O are matched to the perfect film's sites by the least movement. At 0 two O are bonded, as a peroxide. The first starts lay within about 3.5 Å of the chosen O, and were followed wherever they relaxed to. The charge −1, which has one hole within 4.2 Å of the added O, was searched from their forms. A single hole counts as trapped if two atoms have at least 0.45 of its spin in r²SCAN, by Hirshfeld's moments. r²SCAN tends to spread a hole, and to distort the film too little about it. It may find none where a hybrid would, and the hybrids' single points may bind one too weakly. That, or a missed form, would make the correlation energy U too low. So a hole was also relaxed in HSE06 directly, with the metals pushed back from one O near the defect, and the spin set there. It began from r²SCAN's lowest minimum, or from the form with no hole, and r²SCAN's starts may include its result. In \"HSE06, relaxed\", levels and comparisons between sites take the lower of the two forms, unless that hole went over 4.2 Å away. Where it's over 0.1 eV the lower, those comparisons leave out the other methods' values that involve this charge, as a film's means always do. They leave out those values in every method where HSE06's hole didn't stay at the defect, and r²SCAN's lies over 0.2 eV above one that spread or went elsewhere. A formation energy has the Fermi level at the same method's conduction edge, counts O from ½O₂ at rest, and has Kumagai and Oba's correction for a charge's images. A level (q/q′) is the Fermi level at which those charges' lowest forms tie. Unless they say otherwise, levels are counted from the same method's conduction edge in the perfect cell, with its atoms at rest, so a positive one is in the band. The valence edge is that cell's highest filled level, and a level under it means that the holes would rather be in the band. Two charges' forms may lie at different places, and what is calculated from both then includes the energy of that move. The edges are from a 2×2×2 mesh through Γ. Electrons that spread over more than a quarter of the atoms are the band's, and give no value. Atoms' charges and spins, lengths and harmonic wavenumbers are r²SCAN's, the last with all but the defect's own atoms held. A free energy adds the ideal gases, those atoms' modes and an O₂'s spin states, less the chosen O's three modes for each O of the film that those atoms include or replace, and no other change in the film's vibrations or edges. To see whether the glass itself had relaxed, each of r²SCAN's forms was undone and relaxed, which can miss a gain. A form one hop away wasn't, and may include one. It's the end of a hop that was recorded, and others may end lower. In, Ga and Zn count as bonded to O, F or N within 2.65, 2.35 and 2.5 Å, and to Cl within 0.35 more. Two anions are bonded within 2.1 Å, or 2.3 with Cl. A metal's count of O leaves out an added O₂. Its bond to O is broken or made if it passes that length by 0.15 Å on both sides. Coordinates are in Å from the middle of the defect's anions, or from the O that has most of a lone hole, as are a form's distances to the chosen site and to other forms. The film's change leaves out any atom that is added or taken out, with its bonds.", "film's_making": "The film is modelled by 6 cubic, periodic and stoichiometric cells of 150 atoms, with no surface and no hydrogen of their own. A learned potential cooled each from a melt, at 30 K/ps from 1,900 to 700 K, at no pressure. Most compositions were cooled more slowly, but those like this one then tend to crystallise. 2 more of this film's cells were dropped for beginning to crystallise. r²SCAN relaxed the cells to zero pressure, though a cube keeps a shear stress of about 1 GPa, and aged them: it put a vacancy (neutral, and +2) or a proton at each O, or a hydride beside each metal atom, relaxed, undid that and relaxed again, and kept any form that was over 0.04 eV lower with no O–O or metal–metal bond. A wider search can still find lower ones. A sputtered or ALD film isn't made so, and its structure may differ.", "known_errors": "At 30 sites of ten such defects in three compositions, r²SCAN's search was repeated with up to twice the starts and other random shakes. Of their 55 forms, 51 kept their energy within 0.05 eV. The other four differed by 0.3 to 0.5 eV (20 to 35% of r²SCAN's mean gap), two each way, so a search can miss a lower form. In cells four times as large, relaxed again in r²SCAN at the lower cutoff and with no new search, 55 formation energies moved by 0.13 eV, and 39 levels by 0.12 (root mean squares; both about 9% of that gap). Those of charged added O, of two holes and of two trapped electrons moved by up to 0.5. At the same structures, 16 r²SCAN levels differed in VASP by 0.04 eV, and 47 formation energies by 0.08 (root mean squares; 3 and 6% of that gap). From each method's conduction edge, 27 two-electron levels of added O, and of N, F or Cl in an O's place, lay on average 0.60 eV higher in r²SCAN than in the RPA with G₀W₀'s edge, and 0.42 higher in HSE06 (20 and 14% of G₀W₀'s gap). DD-PBE0's and HISS's differed from the RPA's by 2 and 4% of it (root mean squares).", "lab_check": "No energy or level of this defect in an amorphous film was compared with a measurement, so those and their trends with composition are unchecked. We found no sound measured energy of a peroxide of In, Ga or Zn. In crystals, the enthalpies of making Li₂O₂, SrO₂ and BaO₂ from their metals' oxides and O₂ were compared with measured ones, at 298 K and with r²SCAN's harmonic modes. HSE06's were too high by 0.29 eV for each added O (a root mean square; 49% of their size), which misses our bar of 0.2 eV, DD-PBE0's by 49%, HISS's by 41% and r²SCAN's by 27%. HSE06's changes between metals were off by 17% of the measured changes, within our bar of 50%. HSE06's gap of amorphous InGaZnO₄ is 21% under measured ones, and DD-PBE0's and HISS's are 8 to 9% over.", "cell": {"atoms": "In12 Zn60 O78", "side_Å": 12.18, "film's_density_g/cm³": 5.92}, "site": "cell 5, site 147, an O that was chosen at random, apart from its cell's others", "cell's_gap_eV": {"r²SCAN": 1.04, "HSE06": 2.18, "DD-PBE0": 2.9, "HISS": 3.08, "HSE06, relaxed": 2.22}, "calculated_static_permittivity_in_the_correction": 12.1, "charges": [{"charge": "0", "starting_structures": "45", "it_is": "a peroxide ion", "bonds": ["O–O at 1.506 Å"], "its_anions": [{"atom": "O", "its_metals_(and_how_many_O_each_has)": "In at 2.13 Å (6 O), In at 2.44 Å (6 O)", "Bader_charge_e": -0.68}, {"atom": "O", "its_metals_(and_how_many_O_each_has)": "Zn at 1.97 Å (4 O), Zn at 2.07 Å (5 O), In at 2.22 Å (6 O)", "Bader_charge_e": -0.74}], "from_the_chosen_site_Å": 2.87, "film's_change": {"furthest_move": "O by 0.54 Å", "move_over_0.5_Å": "1 O", "bonds_broken": "1 In–O"}, "atoms_within_3.5_Å_xyz": "O -0.54 -0.48 -0.21; O 0.54 0.48 0.21; In 1.09 0.11 -1.91; Zn -0.07 1.78 1.55; Zn 2.04 -0.61 1.14; In -2.09 0.80 -0.90; O 2.24 -1.37 -0.70; O -0.58 1.48 -2.28; O 0.51 -2.01 1.99; O -1.97 1.95 1.19; Zn -0.92 -2.91 1.07; O 0.49 0.96 3.21; O -0.56 -3.29 -0.95", "its_own_atoms'_wavenumbers_cm⁻¹": [842, 508, 448, 351, 228, 190], "formation_energy_eV": {"r²SCAN": 0.65, "HSE06": 0.85, "DD-PBE0": 0.84, "HISS": 0.72, "HSE06, relaxed": 0.84}, "to_add_for_a_free_energy_eV": {"against": "0.2 bar of O₂"}}, {"charge": "−1", "starting_structures": "10, of which 10 spread the hole over many atoms", "no_form_in_r²SCAN": "r²SCAN found none here.", "the_hole_as_it_relaxed_in_HSE06_directly,_with_that_method's_lengths_and_spins": {"its_anions": [{"atom": "O", "its_metals_(and_how_many_O_each_has)": "Zn at 2.10 Å (4 O), In at 2.14 Å (6 O), In at 2.37 Å (6 O)", "spin": 0.79}], "atoms_with_at_least_0.1_of_the_hole's_spin": [{"atom": "O", "its_metals_(and_how_many_O_each_has)": "Zn at 2.10 Å (4 O), In at 2.14 Å (6 O), In at 2.37 Å (6 O)", "spin": 0.79, "is_the_defect's_own_atom": true}], "from_the_chosen_site_Å": 3.0, "from_the_other_charges'_forms_Å": {"0": 1.2, "−2": 0.3}, "film's_change": {"furthest_move": "O by 1.23 Å", "move_over_0.5_Å": "3 O and 4 Zn", "bonds_broken": "1 In–O and 5 Zn–O", "bonds_made": "4 Zn–O"}, "formation_energy_eV": {"HSE06, relaxed": 0.38}}}, {"charge": "−2", "starting_structures": "39", "it_is": "an oxide ion", "its_anions": [{"atom": "O", "its_metals_(and_how_many_O_each_has)": "Zn at 2.00 Å (4 O), In at 2.09 Å (6 O), In at 2.24 Å (6 O), In at 2.27 Å (5 O)", "Bader_charge_e": -1.3}], "from_the_chosen_site_Å": 2.94, "film's_change": {"furthest_move": "O by 1.31 Å", "move_over_0.5_Å": "4 O and 3 Zn", "bonds_broken": "1 In–O and 5 Zn–O", "bonds_made": "5 Zn–O"}, "atoms_within_3.5_Å_xyz": "O 0.00 0.00 0.00; Zn -0.09 -1.46 1.37; In -1.39 1.54 -0.24; In 1.68 0.91 -1.16; In -0.48 -1.38 -1.73; O -2.16 -0.10 -1.54; O 0.28 -2.64 -0.22; O 1.93 1.96 0.66; O 0.07 2.33 -1.65; O 1.23 -0.60 -2.63; Zn -2.82 -1.09 0.09; O 2.97 -0.58 0.04; O 1.31 -0.92 2.58; O -1.99 -1.98 1.65; Zn 2.73 0.38 1.79; O -1.18 2.58 1.78; Zn 2.25 -2.48 -0.02; O -3.12 0.60 1.12; Zn 0.76 2.74 1.99", "its_own_atoms'_wavenumbers_cm⁻¹": [559, 409, 367], "formation_energy_eV": {"r²SCAN": -0.97, "HSE06": -1.1, "DD-PBE0": -1.75, "HISS": -2.16, "HSE06, relaxed": -1.14}, "of_which_the_images'_correction_in_r²SCAN_eV": 0.44, "to_add_for_a_free_energy_eV": {"against": "0.2 bar of O₂"}}], "between_the_charges'_forms_in_r²SCAN_Å": {"0 and −2": 1.4}, "levels_from_the_conduction_edge_eV": {"(0/−2)": {"r²SCAN": -0.81, "HSE06": -0.98, "DD-PBE0": -1.29, "HISS": -1.44, "HSE06, relaxed": -0.99}, "(0/−1)": {"HSE06, relaxed": -0.46}, "(−1/−2)": {"HSE06, relaxed": -1.53}}, "those_levels_over_the_valence_edge_eV": {"(0/−2)": {"r²SCAN": 0.24, "HSE06": 1.21, "DD-PBE0": 1.61, "HISS": 1.64, "HSE06, relaxed": 1.23}, "(0/−1)": {"HSE06, relaxed": 1.76}, "(−1/−2)": {"HSE06, relaxed": 0.69}}, "correlation_energy_U,_the_second_electron's_level_less_the_first's_eV": {"HSE06, relaxed": -1.07}, "stablest_of_these_charges_at_the_conduction_edge,_before_any_hop": {"r²SCAN": "−2", "HSE06": "−2", "DD-PBE0": "−2", "HISS": "−2", "HSE06, relaxed": "−2"}, "those_methods_agree_on_it": true, "note_on_the_runs": "A run of rough relaxations has up to four, with the time of all and the steps of the longest.", "run_times": ["rough r²SCAN relaxations of a search, in our DFT code, 36 runs (150 to 151 atoms): 137 to 1,580 s each on 4 vCPUs (AMD EPYC, Intel Xeon).", "relaxations with a learned potential, and not DFT, 2 runs (151 atoms): 6 to 8 s each on one shared H100.", "r²SCAN relaxation and single point, in our DFT code, 3 runs (150 to 151 atoms): 143 to 182 s each on 8 vCPUs (AMD EPYC).", "single points in HSE06, DD-PBE0, HISS, with the search for lower states, in our DFT code, 2 runs (151 atoms): 512 to 586 s each on 16 vCPUs (AMD EPYC).", "HSE06 relaxation and single point, in our DFT code, 2 runs (151 atoms): 331 to 343 s each on 16 vCPUs (AMD EPYC).", "r²SCAN force constants by finite differences, in our DFT code, 3 runs (150 to 151 atoms): 129 to 558 s each on 8 vCPUs (AMD EPYC, Intel Xeon).", "HSE06 relaxation and single point, in our DFT code (151 atoms): 66 s on one H100.", "the molecule O₂ in each method, in our DFT code (2 atoms): 44 s on one H200.", "rough r²SCAN relaxations of a search, in our DFT code (150 atoms): 45 s on 8 vCPUs (AMD EPYC).", "single points in HSE06, DD-PBE0, HISS, with the search for lower states, in our DFT code (150 atoms): 31 s on one H200.", "HSE06 relaxation and single point, in our DFT code (150 atoms): 16 s on one H200.", "single points in r²SCAN, HSE06, DD-PBE0, HISS, with the search for lower states, in our DFT code (150 atoms): 86 s on one H200.", "single points in HSE06, with the search for lower states, in our DFT code (150 atoms): 28 s on one H200."]}